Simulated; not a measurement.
{"formula": "Fe3Ge", "space_group": "P6_3/mmc", "property": "electric field gradients and quadrupole couplings", "method": {"name": "r²SCAN", "program": "dft", "known_error": "In our tests on 74 crystals, none a known magnet or with a U, 83 quadrupole couplings lay typically 10% from the measured ones, but small ones can be far off, and in four salts with nearly degenerate d orbitals Fe's Mössbauer splittings were mostly 1.6 to 3 times too large."}, "notes": ["The gradients are for atoms at rest. Vzz is the tensor's principal value of largest size. A coupling is the size of eQVzz/h, for the isotope's tabulated quadrupole moment Q (Stone, IAEA, INDC(NDS)-0833, 2021).", "The gradients are those of the magnetic state, whose order, uneven filling of the orbitals or slight distortion can give a site a gradient or an asymmetry that the structure's symmetry forbids. Where it makes a site's atoms differ, the largest is given. An NQR line leaves out the hyperfine field of that order, which would split it.", "The remaining notes are on the crystal's structure and ground state.", "A real form can lie above another if it is made at high pressure or temperature. DFT can also misrank two forms, as r²SCAN puts rutile above anatase, and hcp Co above bcc.", "r²SCAN puts the magnetic metals Cr, Fe and Co too low in energy beside many of their compounds, so one that has been made can seem unstable, most of all where that element is among its competing phases.", "r²SCAN can give a metal moments that are too large, or that the real one lacks, and can choose the wrong order."], "caution": "Some of these results are doubtful; see the notes after them.", "structure": {"cell": {"a": 5.175, "c": 4.231}, "sites": [["Fe", "6h", 0.8392, 0.6784, 0.25], ["Ge", "2c", "1/3", "2/3", 0.25]], "relaxed_in": "r²SCAN", "starting_structure": "a measured one from the Crystallography Open Database"}, "values": {"sites": {"Fe": {"Vzz_1e21_V_per_m2": 2.86, "asymmetry": 0.08}, "Ge": {"Vzz_1e21_V_per_m2": -0.48, "asymmetry": 0.0, "Vzz_axis": "along c", "isotope": "73Ge", "quadrupole_coupling_size_MHz": 2.29, "highest_NQR_line_MHz": 0.382}}}, "ground_state": {"method": "r²SCAN", "program": "dft", "energy_above_hull_meV_per_atom": 37, "magnetic_order": "ferromagnetic"}, "notes_on_the_results": {"notes": ["By Löwdin's projections, Ge's p orbital along the axis of Vzz holds 1.18 electrons, and the two across it 1.14 each on average. These counts move charge from anions to cations, so they compare only between sites with like neighbours, and to about 0.03 electron. So small an imbalance says little about the gradient.", "At Fe, a coarser mesh of k-points may change the gradient by up to a quarter, or by 0.04 × 10²¹ V/m² where it is small.", "The remaining notes are on the crystal's structure and ground state.", "The crystal lies 37 meV per atom above another structure of this formula, one from the Materials Project in space group Pm-3m."]}, "run_times": {"this_property": ["r²SCAN single point with electric field gradients, 2 runs (8 atoms, spin-polarised): 15 s (2,160 k-points) and 59 s (4,864 k-points) on 16 vCPUs.", "r²SCAN single point (8 atoms, 1,200 k-points, spin-polarised): 57 s on 4 vCPUs (AMD EPYC).", "Together these used 24 vCPU-minutes."]}}